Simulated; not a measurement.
{"formula": "KNaTe", "space_group": "Pnma", "property": "point defect", "of": {"defect": "Sb on Te's site"}, "method": {"name": "r²SCAN+rVV10 supercell at one k-point, searched from several starting structures in PBEsol, corrected for its size, and set against HSE06's band edges", "program": "VASP 6.6.1, with our DFT code for the band edges and the permittivity, and pydefect 0.10.1 for the correction", "known_error": "Twenty-four acceptors' levels were 0.26 eV from measured ones on average, and mostly too deep; formation energies were 0.5 eV off for Schottky and Frenkel pairs, nearly all in halides, and a like calculation of neutral oxygen vacancies was 0.8 eV off."}, "notes": ["Charges from +3 to −1 were calculated, in a supercell of 48 atoms whose images lie 12.5 Å apart. There, at one k-point, VASP relaxed 16 defect structures with PBEsol, and then, with r²SCAN+rVV10, the best at each charge that the defect held. A relaxation stops, often at its first step in the second functional, once it is predicted to gain under 4 meV more in the first or 8 meV in the second, and that gain is counted. One that runs out of steps may have up to 50 meV left. The size correction (after Kumagai and Oba) uses a static permittivity of 7.4 to 8.1 by axis.", "The remaining notes are on the crystal's structure and ground state.", "The gap in r²SCAN+rVV10 is typically 20 to 30% too narrow, by our tests.", "With spin–orbit coupling a gap in r²SCAN+rVV10 is usually too narrow, so it needn't be nearer the real one than the gap without."], "values": {"host_band_gap_eV": 2.89, "stable_charges": [1, 0, -1], "transition_levels": [{"charges": "+1/0", "above_valence_band_eV": 0.4, "below_conduction_band_eV": 2.5}, {"charges": "0/-1", "above_valence_band_eV": 1.47, "below_conduction_band_eV": 1.43}], "formation_energy_with_fermi_level_at_valence_band_top_eV": {"+3": 0.38, "+2": 0.52, "+1": 0.32, "0": 0.72, "-1": 2.18}, "formation_energy_with_fermi_level_in_mid_gap_eV": 0.72, "growth_for_these_energies": {"favours_the_defect": "most", "chemical_potentials_from_elements_at_0_K_eV": {"Sb": -0.41, "Te": -2.29}, "in_equilibrium_with": ["solid KSb from the Materials Project", "solid KNa₂Sb from the Materials Project"]}, "unpaired_electrons": {"+1": 2, "0": 1, "-1": 0}, "capture_of_a_carrier": {"charge_before": -1, "captures": "hole", "zero_phonon_line_eV": 1.47, "relaxation_energy_eV": 0.41, "mean_phonon_energy_meV": 20, "huang_rhys_factor": 20.9, "classical_barrier_to_nonradiative_capture_eV": 0.67, "emission_peak_if_radiative_eV": 1.05, "emission_width_at_300_K_eV": 0.35}}, "structure": {"cell": {"a": 8.491, "b": 5.106, "c": 9.186}, "sites": [["K", "4c", 0.0113, 0.25, 0.1892], ["Na", "4c", 0.1473, 0.25, 0.5747], ["Te", "4c", 0.2767, 0.25, 0.8952]], "relaxed_in": "r²SCAN+rVV10", "starting_structure": "a measured one from the Crystallography Open Database"}, "ground_state": {"method": "r²SCAN+rVV10", "program": "our DFT code", "energy_above_hull_meV_per_atom": 0, "magnetic_order": "none"}, "notes_on_the_results": {"notes": ["Aligned by the mean electrostatic potential, HSE06's valence-band top lies 0.27 eV below r²SCAN+rVV10's, and its conduction-band bottom 0.04 eV below r²SCAN+rVV10's, whose gap is 2.66 eV with the supercell's settings. These values leave out spin–orbit coupling, which narrows the ground state's gap by 0.20 eV. Unless it is said below, a deep level stays put while those edges move, so its depth changes by that edge's shift.", "At a charge of −1, it has 4 Na at 3.05 to 3.09 Å and 5 K at 3.48 to 3.60 Å, where Te had 4 Na at 3.11 to 3.16 Å and 5 K at 3.52 to 3.65 Å. At a charge of 0, with one unpaired electron and 68% of the atoms' spin on one Sb, it has 4 Na at 3.12 to 3.23 Å and 5 K at 3.57 to 3.66 Å, where Te had 4 Na at 3.11 to 3.16 Å and 5 K at 3.52 to 3.65 Å. At a charge of +1, with two unpaired electrons and 64% of the atoms' spin on one Sb, it has 4 Na at 3.18 to 3.29 Å and 5 K at 3.68 to 3.75 Å, where Te had 4 Na at 3.11 to 3.16 Å and 5 K at 3.52 to 3.65 Å.", "At a charge of +3 it or the atoms near it can rearrange, but the best such structure that was found misses being stable by 0.06 eV where it comes nearest: it has 2 Te at 2.90 Å, 3 Na at 3.12 to 3.23 Å and 3 K at 3.51 to 3.71 Å, where Te had 4 Na at 3.11 to 3.16 Å and 5 K at 3.52 to 3.65 Å, and lies 2.2 Å off the site, and one Na atom has moved 1.9 Å away from the defect's site.", "At a charge of −1 the defect can capture a hole from the valence-band top, which frees 1.47 eV. The atoms then move, by 2.7 amu^½ Å in mass-weighted distance, and give 0.41 eV to phonons, so the emission peaks at 1.05 eV. Of that relaxation, 0.21 eV is the correction for the cell's size, mostly for the ions' polarisation beyond it. The motion and its forces are only those within the cell. By the forces that set off that motion, the phonons' mean energy is 20 meV, and so the Huang–Rhys factor is 21. That makes the band 0.21 eV wide at half its height in the cold, and 0.35 eV at 300 K. The two states' parabolas cross 0.67 eV up, which is the classical barrier to capture without light. Any error in HSE06's gap passes into these energies. Stiff modes rule the phonons' mean energy, so the Huang–Rhys factor is a lower bound. In our tests in GaN, this method's emission peaks were 0.15 to 0.9 eV too low.", "With the Fermi level less than 0.71 eV below the conduction-band bottom its energy is below zero, so it would form until it had pushed the Fermi level back.", "The size correction reaches 1.9 eV, so the energy at a charge of +3 is less sure. Each charge's spin was chosen in PBEsol, at a k-point that splits degenerate levels, so a higher one may be the true one. Only the nearest neighbours are listed, so longer bonds may be left out. HSE06 often makes so wide a gap too narrow, by a few tenths of an eV or, in the widest, by over 2 eV, so levels may lie further from one edge or both than is given, and one just inside the true gap may be missed. The edges' error also passes into the formation energies of charged states, and of those with a shallow or localised carrier.", "The remaining notes are on the crystal's structure and ground state.", "An estimate puts this formula's other structure higher. It rests on a stored DFT result in our DFT code's r²SCAN, shifted by a fit to the scale of our DFT code's r²SCAN+rVV10. Only the shift depends on a structure that a learned potential relaxed."]}, "run_times": {"this_property": ["Our DFT code, r²SCAN single point, 2 runs (12 atoms): 6 s (24 k-points) and 15 s (90 k-points) on 4 vCPUs (Intel Xeon).", "Our DFT code, r²SCAN single point with band energies (12 atoms, 24 k-points, bands at 54 k-points): 7 s on 16 vCPUs (Intel Xeon).", "Our DFT code, r²SCAN single point with band energies, 2 runs (12 atoms, bands at 4 k-points): 9 s (24 k-points) and 12 s (54 k-points) on 4 vCPUs (Intel Xeon).", "Our DFT code, HSE06 single point (12 atoms, 45 k-points): 58 s on 16 vCPUs (Intel Xeon).", "Our DFT code, r²SCAN DFPT Γ-point phonons, permittivity and Born charges with their ground state (12 atoms, 54 k-points, 360-point k-mesh for the field's response in a reduced basis): 7.0 min on 16 vCPUs (Intel Xeon).", "pydefect, finite-size charge corrections, 18 runs: 2 to 3 s each on 4 vCPUs (AMD EPYC), summing to 38 s.", "Its runs, timed or not, include those on the perfect crystal, and any on an element, but not those behind its hull of competing phases."]}}